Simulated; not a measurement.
{"formula": "Sr2CrN3", "space_group": "Cmcm", "property": "magnetocrystalline anisotropy and orbital moments", "method": {"name": "r²SCAN with spin–orbit coupling, in the projected form, by second variation, summed by tetrahedra", "program": "dft", "known_error": "On 20 ferromagnetic metals in our tests, given their measured structures and orders, it had the measured easy direction for 16 and the anisotropy constant within a factor of two for 10, but another order can reverse its sign. r²SCAN has no unique form for spins that can tilt. On 60 random magnets with small cells, in the DFT code but with smearing, older PAW data and coarser k-meshes, the spin–orbit part in its multicollinear form, which we trust less, differed from the projected form's by a median of 21%, and had the other sign for 6. In the projected form, second variation came within 10% of self-consistent runs for 56 of the 58 of those that had both."}, "notes": ["The anisotropy is for 0 K, and includes the dipolar energy. We haven't tested the orbital moments against measurements."], "caution": "The crystal's structure or ground state is in some doubt; see the notes after the results.", "values": {"anisotropy_constant_MJ_per_m3": 0.059, "anisotropy_energy_meV_per_magnetic_atom": 0.036, "easy_axis": "c", "hard_axis": "b", "direction_is_clear_of_the_k_point_error": true, "orbital_moments_μB": {"spins along c": {"Cr": -0.01}, "spins along a": {"Cr": -0.004}}}, "structure": {"cell": {"a": 11.424, "b": 6.155, "c": 5.549}, "sites": [["Sr", "8g", 0.1472, 0.2638, 0.25], ["Cr", "4c", 0, 0.8155, 0.25], ["N", "4a", 0, 0, 0], ["N", "8g", 0.1323, 0.6754, 0.25]], "relaxed_in": "r²SCAN", "starting_structure": "a guess, made by putting other elements into another crystal's structure, and relaxing or resizing it with learned potentials"}, "ground_state": {"method": "r²SCAN", "program": "dft", "energy_above_hull_meV_per_atom": 104, "magnetic_order": "ferromagnetic", "kind_of_order_is_decided_in_this_method": false}, "notes_on_the_results": {"notes": ["Spin–orbit coupling is added to the collinear state by second variation. In r²SCAN the spin moments within atomic spheres are Cr 0.28 μB.", "The easiest direction is c. Spins along a cost 0.0360 meV per magnetic atom more, and along b, the hardest, 0.0437. The barrier between the first two is K = 0.059 MJ/m³, to within about 0.009 from the k-points and how they are summed.", "In meV per magnetic atom, the energy along a less that along c is made of +0.0374 from spin–orbit coupling in second variation with smearing, −0.0017 from removing the smearing and +0.0003 from the dipolar fields between the atoms (without a sample's shape). Half the change in each element's spin–orbit energy is Sr +0.0048, Cr +0.0333, N −0.0008. That splits what two elements cause together equally between them, and would add up to the first part if second order were exact.", "Orbital moments are means over a site's atoms, projected on orthogonalised (Löwdin) atomic orbitals, in second variation, and positive where parallel to the atom's spin.", "The dipolar part is summed over the spin density of the run without spin–orbit coupling. It leaves out each atom's field on itself, taking an atom to be all the points that lie nearest to it. With touching spheres as the atoms, it would be +0.0004 meV per magnetic atom, in place of +0.0003.", "In its projected form, r²SCAN sees the spin density only along the direction that is being tested, so a tilt of the spins away from that direction has no exchange field.", "The finest k-mesh has 1,728 points. The directions' energies are summed on it by tetrahedra, which have no smearing but converge more slowly with the k-mesh. The density, the spin and orbital moments and the elements' shares have a Gaussian smearing of 0.1 eV. The PAW data and the cutoff, of 561 eV, are the defaults of the DFT code.", "The remaining notes are on the crystal's structure and ground state.", "The crystal lies 104 meV per atom above another structure of this formula, a measured one (COD 7012865) in space group P-1.", "The magnetic order is undecided, since the lowest states are too close to rank with confidence. DFT often gives a metal weak moments that the real one lacks, so this one's may not be real."]}, "run_times": {"this_property": ["r²SCAN single point (12 atoms, 216 k-points, spin-polarised): 35 s on 4 vCPUs (Intel Xeon).", "NumPy and SciPy, dipolar sum over the spin density: 9 s on 4 vCPUs (Intel Xeon).", "r²SCAN single point with force-theorem magnetic anisotropy, continued from the converged state (12 atoms, 216 k-points, 1,728-point k-mesh for the non-self-consistent bands, spin-polarised): 5.3 min on 4 vCPUs (Intel Xeon).", "Together these used 24 vCPU-minutes."]}}